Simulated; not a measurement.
{"formula": "Ca2Pd4ZnSi3", "space_group": "P-4m2", "property": "Bader charges", "method": {"name": "r²SCAN, with Bader's analysis of the density", "program": "our DFT code", "known_error": "In our tests on over 100 crystals, our DFT code's and VASP's mean charges of an element differed by 0.01 e in the median, and by about 0.3 e at most, in perchlorates, where our DFT code's match a calculation with all the electrons."}, "notes": ["Sites are numbered by element in the order of the structure's list, and are given only where an element's atoms differ by 0.05 e or more.", "A Bader charge is not an oxidation state: in a salt it's usually smaller, and in an alloy it also counts how the atoms share the space.", "Our own script averages the atoms' charges, and gives any maximum of the density on a bond between two like atoms of a non-metal or metalloid to those atoms.", "Electrons between the atoms, as in an electride, count as an atom's unless the density has a maximum there."], "structure": {"cell": {"a": 4.248, "c": 9.816}, "sites": [["Ca", "2g", 0, 0.5, 0.2516], ["Pd", "1a", 0, 0, 0], ["Pd", "1b", 0.5, 0.5, 0], ["Pd", "2g", 0, 0.5, 0.6333], ["Zn", "1c", 0.5, 0.5, 0.5], ["Si", "1d", 0, 0, 0.5], ["Si", "2g", 0, 0.5, 0.8752]], "relaxed_in": "r²SCAN", "starting_structure": "a calculated one from the Alexandria database"}, "values": {"mean_charges_e": {"Ca": 1.44, "Pd": -0.99, "Zn": 0.28, "Si": 0.27}, "charges_of_unlike_sites_e": {"Pd1": -0.85, "Pd2": -0.85, "Pd3": -1.13, "Si1": 0.06, "Si2": 0.37}, "mean_basin_volumes_Å3": {"Ca": 13.4, "Pd": 21.8, "Zn": 14.3, "Si": 16.3}}, "ground_state": {"method": "r²SCAN", "program": "our DFT code", "energy_above_hull_meV_per_atom": 24, "magnetic_order": "none"}, "run_times": {"this_property": ["Our DFT code, r²SCAN single point with Bader charges (10 atoms, 486 k-points): 45 s on 4 vCPUs (AMD EPYC)."]}}